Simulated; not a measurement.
{"property": "hyperfine couplings of a paramagnetic defect, as ESR and ENDOR would see them", "host": "rock-salt MgO", "formula": "MgO", "defect": "B on a site of Mg next to N on a site of O", "symbol": "B_Mg–N_O", "charge": 1, "spin_S": "1/2", "method": "Every coupling is calculated by DFT, and not measured, in the plane-wave PAW program VASP 6.6.1 (a patched build), with the tensors as in Szász, Hornos, Marsman and Gali (Phys. Rev. B 88, 075202). Each is under its method's name: the screened hybrid HSE06; DD-PBE0, an unscreened hybrid with a share of 1/ε∞ = 0.333 of exact exchange (with ε∞ from r²SCAN in our DFT code); the meta-GGA r²SCAN; or the GGA PBEsol. With less exact exchange a trapped carrier tends to spread further. The cell has 160 sites, on r²SCAN's lattice from our DFT code, with the Γ point alone, a cutoff of 405 eV and the PAW files B, Mg_pv, N and O. The starting structure and the spin came from an earlier search over sites, shapes and spins, in r²SCAN and HSE06 in our DFT code. HSE06 relaxed it at that spin, aiming at forces under 0.05 eV/Å. Each method was then made self-consistent at that one structure and spin, from HSE06's orbitals. The contact term includes VASP's perturbative term for the core's polarisation at B, N and O, which VASP finds with a GGA's potential in every method. It leaves out the frozen core's polarisation at Mg. The calculation is scalar-relativistic, with no spin–orbit coupling, and so has no g shift and no orbital term. It has no vibrations either. Nuclear spins, moments and abundances are from EasySpin's table, after Stone (IAEA INDC(NDS)-0658 and 0650).", "lab_check": "For nuclei other than transition-metal guests' own, the method passed its check against 73 measured couplings of 45 centres: HSE06's median error in a coupling's size was 7%, with 65 within 30%. DD-PBE0's was 7%, r²SCAN's 10% and PBEsol's 19%. HSE06's median error in 16 measured quadrupole couplings' sizes was 8%, and 58 of 71 centres had the point group of their source's model. Signs weren't checked, and many of the measured values were read from abstracts or from others' tables. Another 8 measured centres have no finished calculation.", "known_error": "In tests in HSE06 on a few centres, the largest coupling of the atom with the most spin changed by up to 7% in a cell twice as large (5 centres, in SiC, AlN, Si₃N₄ and HfO₂), by up to 3% with a higher cutoff and finer grids (9 centres), and by under 1% when relaxed further (10). In the first two of those tests, weaker couplings changed by up to 11% and 6%. All of those were at the Γ point. For five more centres in smaller cells of InGaZnO₄, In₂O₃ and ZnO, three of them at a mean-value point, the higher cutoff and finer grids changed none by over 4%. In narrower gaps the spin reaches further, and the errors are larger: for Se⁺ in Si, in PBEsol, 512 sites on a mesh changed the nearest Si's coupling by about 20%, and a weaker one by over a factor of two. Each PAW file was tested on a few small radicals or free ions, against all-electron X2C in PySCF in the same functional, with the coupling's operator by our own code. Each isotope below has VASP's error in a for the worst test with s-like spin, and for the worst with pure p or d spin, whose a comes from polarisation alone, where there was such a test. Those errors are percentages of the all-electron HSE06 value, and a positive one lies on the side away from zero. With p or d spin, much of r²SCAN's and PBEsol's difference from HSE06 in a is this error in the core's treatment, so b and the atoms' spins compare the functionals more fairly. The field gradients weren't tested in that way. Quadrupole couplings of B, Zn, Ga, Ge and In may be somewhat off. Searching 61 defects again, with three times the random moves, found a lower state at 7 of their 183 stable charges (4%).", "definitions": "Couplings are for H = S·A·I, with the state's whole spin S, and include the sign of the isotope's magnetic moment. The isotropic part a is the contact term. The axial part b is half of the dipolar principal value of largest size, so an axial tensor has a + 2b along its axis and a − b across it. At g = 2, 28.0 MHz splits a line by 1 mT. Vzz is the electric field gradient's principal value of largest size, and η is |Vxx − Vyy|/|Vzz|. In the methods other than HSE06, b and Vzz are from the principal values whose axes lie nearest to HSE06's. An atom's spin is the net spin, in electrons, of all the space that is nearer to it than to any other atom, so a vacancy's is shared among its neighbours. The parts by angular momentum are those within its PAW sphere, which misses much of a diffuse orbital and can take in some of a neighbour's. Places are in Å from the defect's middle. They and the axes are in the Cartesian frame of the primitive cell below. A small v is a vacancy.", "notes": ["In the search this charge was never the lowest, at any Fermi level in the gap, so it would be seen only out of equilibrium, as after light or irradiation."], "structure_in_HSE06": {"in_words": "One B lies 0.91 Å from a 6-fold site of Mg, with 2 O at 1.41 Å, 1 N at 1.44 Å and 3 Mg at 2.43 to 2.47 Å. One N lies 0.34 Å from a 6-fold site of O, with 1 B at 1.44 Å, 5 Mg at 2.23 to 2.50 Å and 2 O at 2.44 Å. Those two atoms are 1.44 Å apart.", "atoms_as_element_x_y_z_spin": ["B -0.63 0.24 -0.24 -0.01", "N 0.63 -0.24 0.24 0.76", "O -1.06 -0.20 -1.51 0.03", "O -1.06 1.51 0.20 0.03", "Mg 1.08 -0.27 -1.94 0.01", "Mg 1.08 1.94 0.27 0.01", "Mg 0.90 -0.33 2.47 0.01", "Mg 0.90 -2.48 0.33 0.01", "Mg -1.15 1.93 -1.92 0.00", "Mg 3.13 -0.30 0.30 0.00", "O 0.97 1.83 -1.83 0.00", "O -3.36 -0.29 0.29 0.00", "O -1.14 -2.55 0.30 0.02", "O -1.14 -0.30 2.55 0.02", "O 0.96 1.78 2.34 0.04", "O 0.96 -2.34 -1.78 0.04"]}, "spin_on_all_atoms_by_element": {"HSE06": {"B": -0.01, "Mg": 0.03, "N": 0.76, "O": 0.22}, "DD-PBE0": {"B": -0.01, "Mg": 0.04, "N": 0.78, "O": 0.19}, "r²SCAN": {"B": -0.01, "Mg": 0.03, "N": 0.71, "O": 0.28}, "PBEsol": {"B": -0.01, "Mg": 0.03, "N": 0.59, "O": 0.39}}, "isotopes": {"¹⁴N": {"I": "1", "γ/2π_MHz/T": 3.078, "Q_barn": 0.02044, "natural_abundance_percent": 99.632, "tests_on_radicals": {"with s-like spin": {"all_electron_a_in_HSE06_MHz": 127, "VASP's_error_percent": {"HSE06": 2, "r²SCAN": 13, "PBEsol": 5}}, "with pure p spin": {"all_electron_a_in_HSE06_MHz": 26.2, "VASP's_error_percent": {"HSE06": 6, "r²SCAN": 67, "PBEsol": 22}}, "VASP's_error_in_b_in_HSE06_percent": 3}}, "¹¹B": {"I": "3/2", "γ/2π_MHz/T": 13.663, "Q_barn": 0.04059, "natural_abundance_percent": 80.1, "tests_on_radicals": {"with s-like spin": {"all_electron_a_in_HSE06_MHz": 375, "VASP's_error_percent": {"HSE06": 1, "r²SCAN": 2, "PBEsol": 4}}, "with pure p spin": {"all_electron_a_in_HSE06_MHz": -22.0, "VASP's_error_percent": {"HSE06": 99, "r²SCAN": -81, "PBEsol": 5}}, "VASP's_error_in_b_in_HSE06_percent": 2}}, "¹⁷O": {"I": "5/2", "γ/2π_MHz/T": -5.774, "Q_barn": -0.0256, "natural_abundance_percent": 0.038, "tests_on_radicals": {"with s-like spin": {"all_electron_a_in_HSE06_MHz": -275, "VASP's_error_percent": {"HSE06": 3, "r²SCAN": 15, "PBEsol": 6}}, "with pure p spin": {"all_electron_a_in_HSE06_MHz": -58.8, "VASP's_error_percent": {"HSE06": 5, "r²SCAN": 69, "PBEsol": 19}}, "VASP's_error_in_b_in_HSE06_percent": 2}}, "²⁵Mg": {"I": "5/2", "γ/2π_MHz/T": -2.608, "Q_barn": 0.199, "natural_abundance_percent": 10.0, "tests_on_radicals": {"with s-like spin": {"all_electron_a_in_HSE06_MHz": -177, "VASP's_error_percent": {"HSE06": 0, "r²SCAN": -6, "PBEsol": 0}}, "VASP's_error_in_b_in_HSE06_percent": 1}}}, "about_the_shells": "No symmetry was imposed on the runs. The approximate point group has those of the crystal's operations that keep the nearby atoms within 0.07 Å (0.2 Å in a flexible network, if its bonds match), and the main spins and their couplings within 15%, in HSE06 or on a mesh if one was run. Spins and tensors are averaged over it, since the supercell and its k-point often have less symmetry than the defect. Where they split like nuclei by more than that, the group found is too low. A shell is the nuclei of one element that lie about as far from the defect's middle and whose principal values match within about 5% of the largest, by symmetry or by chance. Its values are their mean, and its place, neighbours and axis are those of one of them. Only the defect's own atoms, those with the most spin and the most strongly coupled are given, and none that lies nearly as close to the defect's image in the next cell. The values are for one frozen structure, whose spin can be gathered on fewer atoms than ESR finds. A real centre that hops or tunnels between like distortions shows their average, and one on another of the host's sites may differ.", "approximate_point_group": "Cs", "shells": [{"nucleus": "¹⁴N", "count": 1, "role": "the defect's own and the one with the most spin in HSE06", "place_Å": "0.63 -0.24 0.24", "neighbours": "1 B at 1.44 Å and 5 Mg at 2.23 to 2.50 Å", "spin_on_each_atom": {"HSE06": 0.756, "DD-PBE0": 0.784, "r²SCAN": 0.707, "PBEsol": 0.587}, "spin_in_its_sphere_in_HSE06": {"s": 0.017, "p": 0.505}, "isotropic_a_MHz": {"HSE06": 19.2, "DD-PBE0": 20.7, "r²SCAN": 39.8, "PBEsol": 13.3}, "core's_part_of_a_in_HSE06_MHz": -36.2, "axial_b_MHz": {"HSE06": 36.4, "DD-PBE0": 37.5, "r²SCAN": 34.7, "PBEsol": 28.1}, "principal_values_in_HSE06_MHz": [92.0, -18.1, -16.4], "axis_of_b_in_HSE06": "0.00 0.71 0.71", "quadrupole_coupling_eQVzz/h_MHz": {"HSE06": 5.37, "DD-PBE0": 5.59, "r²SCAN": 4.9, "PBEsol": 3.82}, "η_in_HSE06": 0.29}, {"nucleus": "¹¹B", "count": 1, "role": "the defect's own", "place_Å": "-0.63 0.24 -0.24", "from_the_nearest_atom_with_the_most_spin_Å": 1.44, "neighbours": "2 O at 1.41 Å, 1 N at 1.44 Å and 3 Mg at 2.43 to 2.47 Å", "spin_on_each_atom": {"HSE06": -0.009, "DD-PBE0": -0.01, "r²SCAN": -0.013, "PBEsol": -0.006}, "spin_in_its_sphere_in_HSE06": {"s": -0.006, "p": -0.017}, "isotropic_a_MHz": {"HSE06": -29.2, "DD-PBE0": -31.4, "r²SCAN": -31.0, "PBEsol": -20.3}, "core's_part_of_a_in_HSE06_MHz": 2.62, "axial_b_MHz": {"HSE06": 3.97, "DD-PBE0": 4.09, "r²SCAN": 3.6, "PBEsol": 3.12}, "principal_values_in_HSE06_MHz": [-35.5, -30.8, -21.2], "axis_of_b_in_HSE06": "0.88 -0.33 0.33", "quadrupole_coupling_eQVzz/h_MHz": {"HSE06": 3.45, "DD-PBE0": 3.54, "r²SCAN": 3.41, "PBEsol": 3.09}, "η_in_HSE06": 0.28}, {"nucleus": "¹⁷O", "count": 2, "place_Å": "0.96 -2.34 -1.78", "from_the_nearest_atom_with_the_most_spin_Å": 2.93, "neighbours": "6 Mg at 2.08 to 2.18 Å", "spin_on_each_atom": {"HSE06": 0.044, "DD-PBE0": 0.04, "r²SCAN": 0.051, "PBEsol": 0.059}, "spin_in_its_sphere_in_HSE06": {"s": 0.001, "p": 0.04}, "isotropic_a_MHz": {"HSE06": -7.91, "DD-PBE0": -8.96, "r²SCAN": -9.89, "PBEsol": -4.27}, "core's_part_of_a_in_HSE06_MHz": 6.43, "axial_b_MHz": {"HSE06": -7.85, "DD-PBE0": -7.14, "r²SCAN": -8.87, "PBEsol": -9.56}, "principal_values_in_HSE06_MHz": [-23.6, -0.07, -0.05], "axis_of_b_in_HSE06": "-0.03 0.71 0.71", "quadrupole_coupling_eQVzz/h_MHz": {"HSE06": -0.85, "DD-PBE0": -0.79, "r²SCAN": -0.94, "PBEsol": -0.97}, "η_in_HSE06": 0.53}, {"nucleus": "¹⁷O", "count": 2, "place_Å": "-1.06 -0.20 -1.51", "from_the_nearest_atom_with_the_most_spin_Å": 2.44, "neighbours": "1 B at 1.41 Å and 4 Mg at 2.16 to 2.25 Å", "spin_on_each_atom": {"HSE06": 0.034, "DD-PBE0": 0.033, "r²SCAN": 0.035, "PBEsol": 0.032}, "spin_in_its_sphere_in_HSE06": {"s": 0.001, "p": 0.03}, "isotropic_a_MHz": {"HSE06": -5.29, "DD-PBE0": -6.63, "r²SCAN": -5.25, "PBEsol": -1.75}, "core's_part_of_a_in_HSE06_MHz": 5.1, "axial_b_MHz": {"HSE06": -6.61, "DD-PBE0": -6.47, "r²SCAN": -6.65, "PBEsol": -5.92}, "principal_values_in_HSE06_MHz": [-18.5, 1.57, 1.07], "axis_of_b_in_HSE06": "0.81 -0.22 0.54", "quadrupole_coupling_eQVzz/h_MHz": {"HSE06": -4.08, "DD-PBE0": -4.14, "r²SCAN": -4.02, "PBEsol": -3.69}, "η_in_HSE06": 0.5}, {"nucleus": "¹⁷O", "count": 2, "place_Å": "-1.14 -2.55 0.30", "from_the_nearest_atom_with_the_most_spin_Å": 2.9, "neighbours": "5 Mg at 1.99 to 2.06 Å", "spin_on_each_atom": {"HSE06": 0.019, "DD-PBE0": 0.014, "r²SCAN": 0.032, "PBEsol": 0.056}, "spin_in_its_sphere_in_HSE06": {"p": 0.018}, "isotropic_a_MHz": {"HSE06": -2.74, "DD-PBE0": -2.66, "r²SCAN": -4.69, "PBEsol": -3.15}, "core's_part_of_a_in_HSE06_MHz": 2.81, "axial_b_MHz": {"HSE06": -3.67, "DD-PBE0": -2.93, "r²SCAN": -5.59, "PBEsol": -8.86}, "principal_values_in_HSE06_MHz": [-10.1, 0.96, 0.91], "axis_of_b_in_HSE06": "0.58 0.81 -0.03", "quadrupole_coupling_eQVzz/h_MHz": {"HSE06": 1.03, "DD-PBE0": 1.08, "r²SCAN": 0.81, "PBEsol": 0.58}, "η_in_HSE06": 0.14}, {"nucleus": "²⁵Mg", "count": 2, "place_Å": "0.90 -2.48 0.33", "from_the_nearest_atom_with_the_most_spin_Å": 2.25, "neighbours": "5 O at 2.04 to 2.13 Å and 1 N at 2.25 Å", "spin_on_each_atom": {"HSE06": 0.008, "DD-PBE0": 0.009, "r²SCAN": 0.006, "PBEsol": 0.005}, "spin_in_its_sphere_in_HSE06": {"s": -0.001, "p": 0.001, "d": 0.001}, "isotropic_a_MHz": {"HSE06": 1.72, "DD-PBE0": 1.38, "r²SCAN": 2.06, "PBEsol": 1.89}, "axial_b_MHz": {"HSE06": -0.66, "DD-PBE0": -0.7, "r²SCAN": -0.58, "PBEsol": -0.46}, "principal_values_in_HSE06_MHz": [2.4, 2.37, 0.4], "axis_of_b_in_HSE06": "-0.05 1.00 -0.06", "quadrupole_coupling_eQVzz/h_MHz": {"HSE06": 4.28, "DD-PBE0": 4.51, "r²SCAN": 3.74, "PBEsol": 2.7}, "η_in_HSE06": 0.74}, {"nucleus": "²⁵Mg", "count": 2, "place_Å": "1.08 -0.27 -1.94", "from_the_nearest_atom_with_the_most_spin_Å": 2.23, "neighbours": "5 O at 1.99 to 2.18 Å, 1 N at 2.23 Å and 1 B at 2.46 Å", "spin_on_each_atom": {"HSE06": 0.011, "DD-PBE0": 0.011, "r²SCAN": 0.009, "PBEsol": 0.009}, "spin_in_its_sphere_in_HSE06": {"p": 0.002, "d": 0.002}, "isotropic_a_MHz": {"HSE06": 0.96, "DD-PBE0": 0.75, "r²SCAN": 1.05, "PBEsol": 0.7}, "axial_b_MHz": {"HSE06": -0.79, "DD-PBE0": -0.82, "r²SCAN": -0.73, "PBEsol": -0.59}, "principal_values_in_HSE06_MHz": [1.75, 1.74, -0.61], "axis_of_b_in_HSE06": "-0.16 0.01 0.99", "quadrupole_coupling_eQVzz/h_MHz": {"HSE06": 1.96, "DD-PBE0": 2.05, "r²SCAN": 2.01, "PBEsol": 1.91}, "η_in_HSE06": 0.25}, {"nucleus": "¹⁷O", "count": 2, "place_Å": "3.07 -0.28 -1.80", "from_the_nearest_atom_with_the_most_spin_Å": 3.18, "neighbours": "6 Mg at 2.00 to 2.14 Å", "spin_on_each_atom": {"HSE06": 0.003, "DD-PBE0": 0.003, "r²SCAN": 0.004, "PBEsol": 0.005}, "spin_in_its_sphere_in_HSE06": {"p": 0.003}, "isotropic_a_MHz": {"HSE06": 0.2, "DD-PBE0": 0.15, "r²SCAN": 0.12, "PBEsol": 0.3}, "core's_part_of_a_in_HSE06_MHz": 0.47, "axial_b_MHz": {"HSE06": -0.84, "DD-PBE0": -0.78, "r²SCAN": -0.94, "PBEsol": -1.1}, "principal_values_in_HSE06_MHz": [-1.49, 1.06, 1.04], "axis_of_b_in_HSE06": "0.75 -0.05 -0.66", "quadrupole_coupling_eQVzz/h_MHz": {"HSE06": -0.35, "DD-PBE0": -0.35, "r²SCAN": -0.35, "PBEsol": -0.33}, "η_in_HSE06": 0.49}], "agreement_between_methods": {"about": "Each is against HSE06. The overlap is 1 − Σ|s − s′|/Σ(|s| + |s′|) over all atoms, and is 1 where their spins are the same. The counts and the mean are over the shells above that have a principal value of 5 MHz or more in HSE06, and the mean is of the changes' sizes, in the principal value whose axis lies nearest to that of HSE06's largest.", "DD-PBE0": {"overlap_of_the_atoms'_spins": 0.97, "shells_with_the_same_sign_of_a": "5 of 5", "same_strongest_shell": true, "mean_change_in_the_largest_principal_value_percent": 7}, "r²SCAN": {"overlap_of_the_atoms'_spins": 0.94, "shells_with_the_same_sign_of_a": "5 of 5", "same_strongest_shell": true, "mean_change_in_the_largest_principal_value_percent": 19}, "PBEsol": {"overlap_of_the_atoms'_spins": 0.82, "shells_with_the_same_sign_of_a": "5 of 5", "same_strongest_shell": true, "mean_change_in_the_largest_principal_value_percent": 37}}, "host_crystal": {"space_group": "Fm-3m", "primitive_cell_Å": ["2.1019 -2.1019 0.0000", "-2.1019 0.0000 -2.1019", "2.1019 2.1019 0.0000"], "supercell_matrix": [[1, 4, 5], [-1, -2, 3], [3, -2, -1]], "nearest_image_Å": 12.6}, "run_times": ["a rough start in PBEsol or PBEsol+U, an HSE06 relaxation, and the couplings in HSE06 and then in the three other methods, in VASP (160 atoms): 3,913 s on 16 vCPUs (AMD EPYC)."]}